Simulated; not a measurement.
{"formula": "Co2ZnSi", "space_group": "P4/mmm", "property": "magnetic ground state among collinear orders", "method": {"name": "r²SCAN", "program": "dft", "known_error": "On metals of V to Ni other than oxides and halides in our tests, it told rightly whether a magnet has a net moment or is an antiferromagnet in 82 of 96, made strong magnets' net moments 14% too large on average, and gave moments to 13 of 22 that have no magnetic order. Its competing phases and elements may have used any of our builds. Put on one zero, their energies agreed within 0.13 meV per atom in nine of ten, but about one magnetic run in fifty ended in another state."}, "notes": ["The moments are spins alone, and a site's is that within a sphere whose radius is about 0.4 of its atom's shortest bond.", "Plain r²SCAN's moments in the antiferromagnetic metals that we tested were about right where the measured ones are large, but 1 to 2 μB too high where those are about 2 μB or less. Plain r²SCAN also gives moments, small or large, to many metals that have no magnetic order."], "caution": "Some of these results are doubtful; see the notes after them.", "structure": {"cell": {"a": 2.723, "c": 5.875}, "sites": [["Co", "2g", 0, 0, 0.2758], ["Zn", "1c", 0.5, 0.5, 0], ["Si", "1d", 0.5, 0.5, 0.5]], "relaxed_in": "r²SCAN", "starting_structure": "a calculated one from the Alexandria database"}, "values": {"magnetic_order": "antiferromagnetic", "kind_of_order_is_decided_in_this_method": true, "net_moment_μB_per_formula_unit": 0.0, "site_moments_μB": {"Co": [0.6, -0.6]}, "list_of_orders": [{"order": "spins opposed in none of the Co–Co pairs at 2.64 Å, all at 2.71 Å and none at 3.28 Å", "energy_meV_per_magnetic_atom": -15.7}, {"order": "an order that has the ground state's share of opposed spins among its nearest pairs (spins opposed in none of the Co–Co pairs at 2.64 Å, half at 2.71 Å and none at 3.28 Å)", "energy_meV_per_magnetic_atom": -14.8}, {"order": "parallel spins (0.4 μB on Co)", "energy_meV_per_magnetic_atom": 0}, {"order": "spins opposed in all of the Co–Co pairs at 2.64 Å, half at 2.71 Å and none at 3.28 Å", "energy_meV_per_magnetic_atom": 14.2}]}, "ground_state": {"method": "r²SCAN", "program": "dft", "energy_above_hull_meV_per_atom": 0}, "notes_on_the_results": {"notes": ["By their coarse meshes of k-points, the list's energies can be several meV off.", "Learned potentials relaxed some other structures of this formula and put them higher, and DFT didn't calculate them, so one may still be lower.", "Spins are parallel out to 2.63 Å, and opposed in half of the Co–Co pairs at 2.72 Å and in none at 3.24 Å. The spins form alternating (100) layers, 2.7 Å apart.", "This is the lowest state found from 13 collinear starts and from another calculation's result. The list's distances and energies, per Co, are from rougher runs with fewer k-points, on the structure relaxed from parallel spins. With the two compared states relaxed and with the full k-points, this state lies 16.4 meV per Co below parallel spins. The order that is lowest in the list ends 3.5 meV per Co above this one. The list leaves out further states.", "In its magnetic order, a distortion strains the crystal by up to 0.8%, which is averaged out in the structure that is given.", "The search for the ground state also went on from the structure and moments of another calculation of this crystal, which had ended lower than its usual starts, and whose times aren't counted here. That calculation began from the same starting structure."]}}